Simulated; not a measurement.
{"formula": "InSiO3", "space_group": "P-31m", "property": "point defect", "of": {"defect": "S on O's site"}, "method": {"name": "r²SCAN supercell at one k-point, searched from several starting structures in PBEsol, relaxed in VASP, given its energies by single points in our DFT code, corrected for its size, and set against HSE06's band edges", "program": "VASP 6.6.1 for the supercells' structures, with our DFT code for their energies, our DFT code for the band edges and the permittivity, and pydefect 0.10.1 for the correction", "known_error": "This sort of defect wasn't checked systematically, but donors' levels deeper than 0.1 eV were 0.4 eV from measured ones on average, and anion vacancies' 0.6 eV, and localised holes were up to 0.8 eV too deep; formation energies were 0.5 eV off for Schottky and Frenkel pairs, nearly all in halides, and a like calculation of neutral oxygen vacancies was 0.8 eV off. All those tests but the oxygen vacancies' had VASP's energies for the supercells, and not our DFT code's. The cells weren't relaxed again in our DFT code, which would usually change the energies only slightly."}, "notes": ["The remaining notes are on the crystal's structure and ground state.", "The gap in r²SCAN is typically 20 to 30% too narrow, by our tests."], "caution": "Some of these results are doubtful; see the notes after them.", "values": {"host_band_gap_eV": 4.35, "stable_charges": [2, 1, 0, -2], "further_charges_may_be_stable": true, "transition_levels": [{"charges": "+2/+1", "above_valence_band_eV": null, "below_conduction_band_eV": null}, {"charges": "+1/0", "above_valence_band_eV": 1.67, "below_conduction_band_eV": 2.68, "kind": "hole localised at the defect"}, {"charges": "0/-2", "above_valence_band_eV": 4.33, "below_conduction_band_eV": 0.02}], "formation_energy_with_fermi_level_at_valence_band_top_eV": {"+2": null, "+1": 0.5, "0": 2.17, "-1": 6.51, "-2": 10.84}, "formation_energy_with_fermi_level_in_mid_gap_eV": 2.17, "growth_for_these_energies": {"favours_the_defect": "most", "chemical_potentials_from_elements_at_0_K_eV": {"S": -1.4, "O": -3.16}, "in_equilibrium_with": ["the phases into which the crystal would decompose, in its place", "elemental In", "solid SiO₂ from the Materials Project", "solid In₂Si₂O₇ from the Materials Project", "solid InS from the Materials Project"]}, "unpaired_electrons": {"+2": null, "+1": 1, "0": 0, "-2": 0}}, "structure": {"cell": {"a": 4.75, "c": 6.827}, "sites": [["In", "2e", 0, 0, 0.3007], ["Si", "2c", "1/3", "2/3", 0], ["O", "6k", 0.379, 0, 0.1437]], "relaxed_in": "r²SCAN", "starting_structure": "a calculated one from the Alexandria database"}, "ground_state": {"method": "r²SCAN", "program": "our DFT code", "energy_above_hull_meV_per_atom": 74, "magnetic_order": "none"}, "notes_on_the_results": {"notes": ["Charges from +2 to −2 were calculated, in a supercell of 80 atoms whose images lie 10.7 Å apart. There, at one mean-value k-point, away from Γ, VASP relaxed 20 defect structures with PBEsol, and then, with r²SCAN, the best at each charge that the defect held. A relaxation stops, often at its first step in the second functional, once it is predicted to gain under 4 meV more in the first or 8 meV in the second, and that gain is counted. One that runs out of steps may have up to 50 meV left. The size correction (after Kumagai and Oba) uses a static permittivity of 7.6 to 9.2 by axis. Of two sites it is on the one that is lowest at a charge of 0, by 0.05 eV in PBEsol. Its other charges were started only there, and on another site its levels may differ.", "Aligned by the mean electrostatic potential, HSE06's valence-band top lies 0.51 eV below r²SCAN's, and its conduction-band bottom 0.25 eV above r²SCAN's, whose gap is 3.59 eV with the supercell's settings. Unless it is said below, a deep level stays put while those edges move, so its depth changes by that edge's shift.", "The formation energies and levels are from single points in our DFT code with r²SCAN, at the same k-point, on the structures that VASP relaxed: the perfect cell's and the defect's at charges of +2, +1, 0, −1 and −2, and also as the trapped hole distorts it. The elements' energies are our DFT code's too, as the chemical potentials are. The structures, the spins, the orbitals that decide which states count and the relaxation that follows a capture are VASP's. So are r²SCAN's own gap and band edges above, and the energy by which the perfect crystal traps a carrier, which therefore compares only roughly with the energies here.", "The level (+2/+1) isn't settled, since if the localised hole comes out too deep, it comes out too near the valence band. At the level (+1/0) the hole is localised on and around one S (one with 2 In and 2 Si neighbours). Its energy is taken from the orbital that it empties, in the distorted cell with that orbital filled, since r²SCAN would spread it out, and moves with the valence-band top from r²SCAN to HSE06. In our tests holes that spread this far over their neighbours came out 0.2 to 0.3 eV too deep in a cell of the usual size. The level (0/−2) takes more than one electron at once, but there the charge −1 lies 0.00 eV higher, so near that a negative U isn't shown.", "At a charge of 0, it has 2 Si at 2.29 Å, 1 In at 2.45 Å and 3 O at 2.74 Å, where O had 2 Si at 1.78 Å, 1 In at 2.10 Å and 3 O at 2.27 to 2.58 Å, and lies 0.7 Å off the site. At a charge of +2, it has 2 In at 2.29 to 2.40 Å, where O had 2 Si at 1.78 Å and 1 In at 2.10 Å (of which 2 Si are now 3.76 Å away), and lies 2.2 Å off the site. At a charge of −2, it has 2 Si at 2.24 Å and 1 O at 2.71 Å, where O had 2 Si at 1.78 Å, 1 In at 2.10 Å and 1 O at 2.27 Å (of which 1 In is now 3.23 Å away), and lies 0.7 Å off the site, and one In atom has moved 1.5 Å away from the defect's site. At a charge of +1 the defect has the localised hole. 30% of its orbital is on one S, with 40% in all on two In and 6% on one O, up to 4.6 Å away. The S's 2 bonds to Si, of 2.29 Å, lengthen by 1.27 Å, and its 2 bonds to In, of 2.45 to 2.85 Å, lengthen by between 0.01 and 0.19 Å. The S moves 1.39 Å relative to those neighbours. A bond breaks between one S and one Si, which part from 2.29 to 3.57 Å.", "These energies put the crystal 74 meV per atom above its competing phases of other formulas, so it is taken as level with them, which narrows the chemical potentials' range or fixes them.", "The following capture's numbers are only for information, and aren't settled, since the carrier is loosely trapped, and in GaN such a one's emission came out 0.8 eV too low. At a charge of +1 the defect can capture an electron from the conduction-band bottom, which frees 2.68 eV. The atoms then move, by 8.7 amu^½ Å in mass-weighted distance, and give 1.40 eV to phonons, so the emission peaks at 1.29 eV. Of that relaxation, 0.27 eV is the correction for the cell's size, mostly for the ions' polarisation beyond it. The motion and its forces are only those within the cell. By the forces that set off that motion, the phonons' mean energy is 31 meV, and so the Huang–Rhys factor is 45. That makes the band 0.49 eV wide at half its height in the cold, and 0.67 eV at 300 K. The two states' parabolas cross 0.30 eV up, which is the classical barrier to capture without light. Any error in HSE06's gap passes into these energies.", "That near the conduction-band bottom, and at so high a charge, (0/−2) may not lie in the gap at all, given the error of the correction for the cell's size.", "By this method a hole also traps itself in the perfect crystal, by 0.32 eV, so no more than the rest of its depth binds it to the defect.", "O₂ is taken as no richer than at 1000 K and 1 bar, and all else is at 0 K. With the Fermi level near enough to the valence-band top its energy is below zero, so it would form until it had pushed the Fermi level back. No growth is in equilibrium with so unstable a crystal. Its own atoms' chemical potentials are on average 0.07 eV higher than those that are used, and one element's may be many times that, which would shift the formation energies, but not the levels. The supercell's shape and volume were held, and the strain around this S reaches its images, so the formation energies may be too high or too low.", "The level (0/−2) lies inside r²SCAN's own conduction band, and would leave the gap if it moved with that edge to HSE06's. The charge +1 came out stable by no more than this method's error, so it may not be stable at all. At a charge of +2 it has moved so far that it is really an interstitial beside a vacancy. An electron that might trap itself beside it wasn't sought. Only the nearest neighbours are listed, so longer bonds may be left out. HSE06 often makes so wide a gap too narrow, by a few tenths of an eV or, in the widest, by over 2 eV, so levels may lie further from one edge or both than is given, and one just inside the true gap may be missed. The edges' error also passes into the formation energies of charged states, and of those with a shallow or localised carrier.", "With two or more holes, this defect may have a lower structure than the search found, since the atoms around it can then bond or move in more ways than were tried. So the values that this is likeliest to change aren't given, and the others are for the structures that were found.", "The remaining notes are on the crystal's structure and ground state.", "The crystal's relaxation began in space group P-1 with 10 atoms in the primitive cell, and ended within 0.03 Å of the higher symmetry of space group P-31m."]}, "run_times": {"this_property": ["Our DFT code, r²SCAN single point, 9 runs: from 4 s (10 atoms, 75 k-points) to 97 s (80 atoms, 1 k-point, spin-polarised, charged cell) on 4 vCPUs, summing to 7.2 min.", "Our DFT code, HSE06 single point with band energies (10 atoms, 45 k-points, bands at 5 k-points): 41 s on 16 vCPUs (AMD EPYC).", "Our DFT code, r²SCAN single point with band energies, 2 runs (10 atoms, 144 k-points): 10 s (bands at 18 k-points) and 11 s (bands at 4 k-points) on 4 vCPUs (Intel Xeon).", "Our DFT code, r²SCAN DFPT Γ-point phonons, permittivity and Born charges with their ground state (10 atoms, 75 k-points, further k-points of its own for the field's response): 18 s on 16 vCPUs (AMD EPYC).", "pydefect, finite-size charge corrections, 38 runs: 2 to 7 s each on 4 vCPUs (AMD EPYC), summing to 2.2 min.", "Its runs, timed or not, include those on the perfect crystal, and any on an element, but not those behind its hull of competing phases."]}}